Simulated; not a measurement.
{"formula": "LaPdZnGe2", "space_group": "I-4m2", "property": "Bader charges", "method": {"name": "r²SCAN, with Bader's analysis of the density", "program": "our DFT code", "known_error": "In our tests on over 100 crystals, our DFT code's and VASP's mean charges of an element differed by 0.01 e in the median, and by about 0.3 e at most, in perchlorates, where our DFT code's match a calculation with all the electrons."}, "notes": ["A Bader charge is not an oxidation state: in a salt it's usually smaller, and in an alloy it also counts how the atoms share the space.", "Our own script averages the atoms' charges, and gives any maximum of the density on a bond between two like atoms of a non-metal or metalloid to those atoms.", "Electrons between the atoms, as in an electride, count as an atom's unless the density has a maximum there."], "values": {"mean_charges_e": {"La": 1.52, "Pd": -0.68, "Zn": 0.22, "Ge": -0.53}, "mean_basin_volumes_Å3": {"La": 22.0, "Pd": 20.2, "Zn": 14.5, "Ge": 20.0}}, "structure": {"cell": {"a": 4.264, "c": 10.636}, "sites": [["La", "2a", 0, 0, 0], ["Pd", "2c", 0, 0.5, 0.25], ["Zn", "2d", 0, 0.5, 0.75], ["Ge", "4e", 0, 0, 0.3814]], "relaxed_in": "r²SCAN", "starting_structure": "a calculated one from the Alexandria database"}, "ground_state": {"method": "r²SCAN", "program": "our DFT code", "energy_above_hull_meV_per_atom": 0, "magnetic_order": "none"}, "run_times": {"this_property": ["Our DFT code, r²SCAN single point with Bader charges (5 atoms, 864 k-points): 20 s on 4 vCPUs (AMD EPYC)."]}}